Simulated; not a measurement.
{"formula": "RuO2", "space_group": "P4_2/mnm", "property": "the optical frequencies, with the atoms that move in each", "method": {"name": "lattice dynamics at Γ, starting from the crystal as relaxed in optB88-vdW", "program": "VASP 6.6.1", "run_in": "optB88-vdW", "as_run": ["VASP calculated the vibrations at Γ from displacements in optB88-vdW, for the relaxed crystal."], "in_general": "The harmonic frequencies at the zone centre of the primitive cell are calculated in the ground state's own method and magnetic order, for a metal or an insulator. They leave out the longitudinal shift, anharmonicity and the rest of the zone, so they can't show that a crystal is stable. Against 15 or more crystals' measurements, r²SCAN's and HSE06's highest frequency was typically 2 or 3% off, more if soft. Our DFT code gives the force constants, or VASP the forces on displaced atoms, from which our own scripts take them. The scripts impose the crystal's symmetry and the acoustic sum rule, and find the modes."}, "notes": ["VASP calculated the vibrations at Γ from displacements in optB88-vdW, for the relaxed crystal."], "structure": {"cell": {"a": 4.511, "c": 3.129}, "sites": [["Ru", "2a", 0, 0, 0], ["O", "4f", 0.3057, 0.3057, 0]], "relaxed_in": "optB88-vdW", "starting_structure": "a measured one from the Crystallography Open Database"}, "values": {"lowest_optical_vibration_at_Γ_in_cm⁻¹": 172, "highest_vibration_at_Γ_without_the_longitudinal_shift_in_cm⁻¹": 693}, "notes_on_the_results": {"notes": ["Optical vibrations at Γ in cm⁻¹, each with the element that has the largest share of its kinetic energy: 172 (100% O), 186 (93% Ru), 281 (×2, 97% Ru), 411 (100% O), 422 (×2, 83% O), 493 (×2, 100% O), 545 (76% O), 581 (93% O), 609 (100% O), 627 (×2, 90% O), 693 (100% O).", "Each element's frequency in cm⁻¹, if one of its atoms moved in every primitive cell, all in step, with the other atoms held, as a root mean square over sites and directions: Ru 264 and O 507. That leaves out the forces between an atom and its own copies, the nearest 3.1 Å away, so an atom that moved alone could be far faster. The root mean square of all the frequencies at Γ, with the three acoustic ones as zero, is 441 cm⁻¹."]}, "run_times": {"this_calculation": ["VASP, optB88-vdW forces in one displaced cell for Γ phonons, 5 runs (6 atoms, 1,408 k-points): 1.8 to 6.3 min each on 16 vCPUs, summing to 18 min."]}}